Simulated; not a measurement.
{"formula": "BaCd", "space_group": "Pm-3m", "property": "Bader charges", "method": {"name": "r²SCAN, with Bader's analysis of the density", "program": "our DFT code", "known_error": "In our tests on over 100 crystals, our DFT code's and VASP's mean charges of an element differed by 0.01 e in the median, and by about 0.3 e at most, in perchlorates, where our DFT code's match a calculation with all the electrons."}, "notes": ["A Bader charge is not an oxidation state: in a salt it's usually smaller, and in an alloy it also counts how the atoms share the space.", "Our own script averages the atoms' charges, and gives any maximum of the density on a bond between two like atoms of a non-metal or metalloid to those atoms.", "Electrons between the atoms, as in an electride, count as an atom's unless the density has a maximum there."], "structure": {"cell": {"a": 4.238}, "sites": [["Ba", "1a", 0, 0, 0], ["Cd", "1b", 0.5, 0.5, 0.5]], "relaxed_in": "r²SCAN", "starting_structure": "a calculated one from the Materials Project"}, "values": {"mean_charges_e": {"Ba": 1.07, "Cd": -1.07}, "mean_basin_volumes_Å3": {"Ba": 32.5, "Cd": 43.7}}, "ground_state": {"method": "r²SCAN", "program": "our DFT code", "energy_above_hull_meV_per_atom": 0, "magnetic_order": "none"}, "run_times": {"this_property": ["Our DFT code, r²SCAN single point with Bader charges (2 atoms, 2,916 k-points): 4 s on 4 vCPUs (AMD EPYC)."]}}